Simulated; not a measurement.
{"formula": "Y5Se6", "space_group": "C2/m", "property": "plasma frequency and Fermi velocity", "method": {"name": "r²SCAN+rVV10", "program": "The DFT code and BoltzTraP2 26.3.1", "known_error": "In our tests on 28 metals, its plasma frequencies missed the measured ones by 13% in the median and were mostly too high, most of all in the magnets Fe and FeSn, at 1.7 and 2.6 times the measured."}, "notes": ["BoltzTraP2 interpolated the bands from 595 irreducible k-points. The sums over the Fermi surface are at 300 K, without spin–orbit coupling. The plasma frequency is Drude's, unscreened. All electrons are taken to have one mean free path λ, which isn't calculated. Correlations that make electrons heavier are left out."], "structure": {"cell": {"a": 6.996, "b": 12.107, "c": 6.988, "beta": 109.53}, "sites": [["Y", "2a", 0, 0, 0], ["Y", "4g", 0, 0.3353, 0], ["Y", "4h", 0, 0.1654, 0.5], ["Se", "4i", 0.2539, 0, 0.7442], ["Se", "8j", 0.247, 0.3354, 0.7477]], "relaxed_in": "r²SCAN+rVV10", "starting_structure": "a calculated one from the Alexandria database"}, "values": {"plasma_frequency_eV": 4.13, "rms_fermi_velocity_1e5_m_per_s": 6.61, "resistivity_times_mean_free_path_1e-16_ohm_m2": 19.8, "lowest_plasma_frequency_eV": 3.74, "highest_plasma_frequency_eV": 4.6, "resistivity_times_mean_free_path_along_best_axis_1e-16_ohm_m2": 16.3, "resistivity_times_mean_free_path_along_worst_axis_1e-16_ohm_m2": 24.0}, "ground_state": {"method": "r²SCAN+rVV10", "program": "dft", "energy_above_hull_meV_per_atom": 0, "magnetic_order": "none"}, "notes_on_the_results": {"notes": ["The plasma frequency is 4.60 eV at 18° from the normal to the ab plane, 4.02 along b and 3.74 at 18° from a, with a root mean square of 4.13. On their own k-mesh, these sums have 0.38 states per eV and atom at the Fermi level.", "The resistivity times λ is 16.3 × 10⁻¹⁶ Ω m² at 15° from the normal to the ab plane, 20.5 along b and 24.0 at 15° from a, with a harmonic mean of 19.8."]}, "run_times": {"this_property": ["r²SCAN+rVV10 single point with band energies, 5 runs (11 atoms, 192 k-points): from 13 s (bands at 88 k-points) to 34 s (bands at 595 k-points) on 16 vCPUs (AMD EPYC), summing to 2.1 min.", "BoltzTraP2, band interpolation and Boltzmann transport, 3 runs (11 atoms, 4 bands): from 5 s (88 irreducible k-points) to 7 s (595 irreducible k-points) on 4 vCPUs (AMD EPYC), summing to 17 s.", "Together these used 35 vCPU-minutes."]}}